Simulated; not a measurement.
{"material": "AuSb2", "space_group": "Pa-3 (205)", "method": "Plane-wave PAW DFT in our DFT code, on a perfect, fully ordered crystal, which may really be disordered, or stable only at another pressure or temperature. The main method, r²SCAN, relaxed it at 0 K within its space group, and searched its primitive cell for a lower electronic or magnetic state. Its Fermi surface is in r²SCAN, PBEsol, LAK (the meta-GGA of Lebeda, Aschebrock and Kümmel), HSE06 and r²SCAN with spin–orbit coupling, all from that structure and any moments, with no further search. Spin–orbit coupling is left out unless it's named. The interpolated bands were cut into sheets at a row of energies, for a thermal mean at 295 K, and Chambers's formula was summed over the electrons' semiclassical orbits on them, without magnetic breakdown. Except in any section on phonons, the scattering isn't calculated. Every state is assumed to have either the same mean free path λ or the same relaxation time, whose size then cancels from the weak-field Hall coefficient. In r²SCAN, PBEsol, LAK, HSE06 and r²SCAN with spin–orbit coupling the sheets are the program's coarser ones, since the run with the usual ones failed. The Hall tensors for assumed scattering in r²SCAN, PBEsol, LAK, HSE06 and r²SCAN with spin–orbit coupling, at 295 K, and any bands' parts of them, come instead from further runs, in which our own code summed the weak-field limit of Chambers's formula over the sheets' triangles, with no orbits. Those sheets were cut at the usual accuracy, though in r²SCAN, PBEsol, LAK, HSE06 and r²SCAN with spin–orbit coupling without the program's optional refinement.", "definitions": "The Hall tensor R is that of E = (R B) × J, and is negative for electrons. Its mean is a third of its trace. The Hall density is 1/|eR|, from that mean, and counts the carriers only for a single round pocket. ρλ is the resistivity times an equal path, and its mean is that of the mean conductivity. The Hall mobility is the size of the mean R over the mean resistivity, so in an anisotropic metal it mixes directions. It's left out where the anisotropy is extreme, or puts it above the mobility for every choice of axes. The ballistic conductance is per area of the named plane. x lies along a, y in the plane of a and b, and z at right angles to both.", "tests": "Our tests, as shares of a Hall tensor's largest component (or of 0.5e-10 m³/C, if that is more), for assumed scattering: in the main method, finer meshes and sheets moved about 4,000 metals' tensors at 0 K by a median 0.3%, about one in 100 by over 10%, and the worst by 56%. Our own sum over the triangles stands in for the orbits where the usual sheets failed, where ρλ differs over tenfold between directions, or where the tensors at 0 and 295 K lie very far apart. In PBEsol, VASP with BoltzTraP2 repeated 131 cells of up to 8 atoms within a median 2.5% for equal paths and 5% for equal times, though a tenth were over about 20% off, and the worst 73%. The finer settings moved the mean transverse magnetoresistance at 100 T nm by a median 0.3% of itself and up to 20%, where it's over 0.001%. HSE06's k-mesh is twice as coarse as the others', and neither it nor the phonons' meshes were tested.", "lab_check": "Our Hall coefficients missed their lab check, which was fixed beforehand for equal paths. In 15 nonmagnetic compounds at room temperature, two of them silicides and none an aluminide, the main method's differed from the measured ones by a median 59%, with one sign wrong, and 5 of 14 elements' signs were wrong too. For equal times the compounds' differed by 57%, with no sign wrong. With the phonons' own scattering they differed by 39%, with no sign wrong, in the 14 that gave a value. Most of the measurements are of films or were read off figures, and three doubtful ones were left out. Other studies of three of our worst misses, which we looked for only afterwards, differ from those used by up to tenfold and lie nearer to ours, so these figures may overstate our errors up to twofold.", "series": ["Crystals in Pa-3 with 8 Sb and 4 X in the primitive cell: Hall coefficients"], "doubts": ["Some of these results are doubtful; see the notes after them."], "with_the_phonons'_scattering": "Its phonons weren't calculated, so its stability is unchecked too.", "Hall_coefficient_at_295_K_for_assumed_scattering_1e-10_m3_C": {"r²SCAN": {"equal_mean_free_paths": -1.06, "equal_relaxation_times": -2.71}, "PBEsol": {"equal_mean_free_paths": -1.04, "equal_relaxation_times": -2.69}, "LAK": {"equal_mean_free_paths": -1.07, "equal_relaxation_times": -2.72}, "HSE06": {"equal_mean_free_paths": -1.04, "equal_relaxation_times": -2.66}, "r²SCAN with spin–orbit coupling": {"equal_mean_free_paths": -1.46, "equal_relaxation_times": -3.36}}, "its_mean_for_equal_paths": {"sign": "All 5 methods with a value have it negative, though they share that assumption.", "range_across_methods_1e-10_m3_C": 0.42, "as_percent_of_their_mean_size": 37.0}, "from_that_mean": {"r²SCAN": {"sign": "as of electrons", "Hall_density_1e22_per_cm3": 5.91, "Hall_density_per_atom": 1.5, "Hall_mobility_for_each_nm_of_path_cm2_V_s": 0.636}, "PBEsol": {"sign": "as of electrons", "Hall_density_1e22_per_cm3": 6.02, "Hall_density_per_atom": 1.53, "Hall_mobility_for_each_nm_of_path_cm2_V_s": 0.631}, "LAK": {"sign": "as of electrons", "Hall_density_1e22_per_cm3": 5.85, "Hall_density_per_atom": 1.49, "Hall_mobility_for_each_nm_of_path_cm2_V_s": 0.641}, "HSE06": {"sign": "as of electrons", "Hall_density_1e22_per_cm3": 5.97, "Hall_density_per_atom": 1.52, "Hall_mobility_for_each_nm_of_path_cm2_V_s": 0.626}, "r²SCAN with spin–orbit coupling": {"sign": "as of electrons", "Hall_density_1e22_per_cm3": 4.28, "Hall_density_per_atom": 1.09, "Hall_mobility_for_each_nm_of_path_cm2_V_s": 0.831}}, "by_band_in_r²SCAN_for_equal_paths": {"about": "The bands near the Fermi level, upwards in energy, but for those with next to no part. Two that a screw axis sticks together on a face of the zone count as one.", "bands": [{"percent_of_the_conductivity": 62.3, "part_of_the_mean_Hall_coefficient_1e-10_m3_C": 2.39}, {"percent_of_the_conductivity": 37.7, "part_of_the_mean_Hall_coefficient_1e-10_m3_C": -3.45}]}, "magnetoresistance": {"about": "The rise of the resistivity in a field, in % and to no finer than 0.001, for equal paths. It depends only on the field times the path. A mean is over fields and currents along x, y and z. These values have no lab check.", "transverse_mean": {"r²SCAN": {"100 T nm": 1.8, "1000 T nm": 41.0}, "PBEsol": {"100 T nm": 2.1, "1000 T nm": 43.0}, "LAK": {"100 T nm": 1.7, "1000 T nm": 40.0}, "HSE06": {"100 T nm": 1.8, "1000 T nm": 41.0}, "r²SCAN with spin–orbit coupling": {"100 T nm": 3.8, "1000 T nm": 48.0}}, "longitudinal_mean": {"r²SCAN": {"100 T nm": 1.0, "1000 T nm": 23.0}, "PBEsol": {"100 T nm": 1.1, "1000 T nm": 24.0}, "LAK": {"100 T nm": 0.97, "1000 T nm": 22.0}, "HSE06": {"100 T nm": 1.0, "1000 T nm": 24.0}, "r²SCAN with spin–orbit coupling": {"100 T nm": 0.83, "1000 T nm": 9.6}}}, "Fermi_surface": {"r²SCAN": {"rho_lambda_1e-16_ohm_m2": 16.6, "mean_speed_1e5_m_s": 8.04, "ballistic_conductance_1e15_S_m2": {"(001)": 0.479, "(110)": 0.436, "(111)": 0.441}}, "PBEsol": {"rho_lambda_1e-16_ohm_m2": 16.4, "mean_speed_1e5_m_s": 7.7, "ballistic_conductance_1e15_S_m2": {"(001)": 0.486, "(110)": 0.441, "(111)": 0.446}}, "LAK": {"rho_lambda_1e-16_ohm_m2": 16.6, "mean_speed_1e5_m_s": 8.05, "ballistic_conductance_1e15_S_m2": {"(001)": 0.478, "(110)": 0.435, "(111)": 0.441}}, "HSE06": {"rho_lambda_1e-16_ohm_m2": 16.7, "mean_speed_1e5_m_s": 8.93, "ballistic_conductance_1e15_S_m2": {"(001)": 0.478, "(110)": 0.434, "(111)": 0.439}}, "r²SCAN with spin–orbit coupling": {"rho_lambda_1e-16_ohm_m2": 17.5, "mean_speed_1e5_m_s": 7.56, "ballistic_conductance_1e15_S_m2": {"(001)": 0.455, "(110)": 0.413, "(111)": 0.417}}}, "at_0_K": {"Hall_coefficient_1e-10_m3_C": {"r²SCAN": {"equal_mean_free_paths": -1.11, "equal_relaxation_times": -2.74}}, "largest_change_of_a_component_with_finer_meshes_and_sheets_in_r²SCAN": {"equal_mean_free_paths": {"1e-10_m3_C": 0.003, "percent_of_the_largest_component": 0.2}, "equal_relaxation_times": {"1e-10_m3_C": 0.003, "percent_of_the_largest_component": 0.1}}}, "copper_calculated_likewise": {"Hall_coefficient_at_295_K_1e-10_m3_C": {"with_the_phonons'_scattering": {"r²SCAN": -0.399, "PBEsol": -0.389, "RPBE": -0.477}, "equal_mean_free_paths": {"r²SCAN": -0.357, "PBEsol": -0.358, "LAK": -0.35, "HSE06": -0.375}, "equal_relaxation_times": {"r²SCAN": -0.452, "PBEsol": -0.453, "LAK": -0.444, "HSE06": -0.472}}, "transverse_magnetoresistance_at_100_T_nm_percent": {"r²SCAN": 0.027, "PBEsol": 0.027, "LAK": 0.027, "HSE06": 0.028}}, "structure_in_r²SCAN": {"conventional_cell": {"lengths_A": [6.7359, 6.7359, 6.7359], "angles_deg": [90.0, 90.0, 90.0]}, "primitive_vectors_A": [[6.7359, 0.0, 0.0], [0.0, 6.7359, 0.0], [0.0, 0.0, 6.7359]], "fractional_sites": [["Au", 0.0, 0.0, 0.0], ["Au", 0.5, 0.0, 0.5], ["Au", 0.0, 0.5, 0.5], ["Au", 0.5, 0.5, 0.0], ["Sb", 0.3766, 0.3766, 0.3766], ["Sb", 0.1234, 0.6234, 0.8766], ["Sb", 0.6234, 0.8766, 0.1234], ["Sb", 0.8766, 0.1234, 0.6234], ["Sb", 0.6234, 0.6234, 0.6234], ["Sb", 0.8766, 0.3766, 0.1234], ["Sb", 0.3766, 0.1234, 0.8766], ["Sb", 0.1234, 0.8766, 0.3766]]}, "notes_on_the_results": {"doubts": ["In HSE06 the program warned of a possible lower state, with a gap or unpaired spins, though true metals can get that warning too. None was searched for.", "In r²SCAN its bands' parts of the mean Hall coefficient for equal paths nearly cancel, so unequal scattering could change even its sign."]}, "run_times": ["r²SCAN relaxation of the crystal, with a search for lower electronic states, in our DFT code (12 atoms): 64 s on 32 vCPUs (AMD EPYC).", "r²SCAN Fermi sheets at 295 K, with their orbits in a magnetic field, in our DFT code, in which at least one calculation stopped for want of memory: 60 s on 16 vCPUs (AMD EPYC).", "r²SCAN Fermi sheets at 295 K, with their orbits in a magnetic field, in our DFT code (12 atoms): 35 s on 16 vCPUs (AMD EPYC).", "r²SCAN Fermi sheets at 0 K, with their orbits in a magnetic field, in our DFT code, 2 runs (12 atoms): 65 to 73 s each on 16 vCPUs (AMD EPYC, Intel Xeon).", "PBEsol Fermi sheets at 295 K, with their orbits in a magnetic field, in our DFT code, in which at least one calculation stopped for want of memory: 61 s on 16 vCPUs (AMD EPYC).", "PBEsol Fermi sheets at 295 K, with their orbits in a magnetic field, in our DFT code (12 atoms): 90 s on 16 vCPUs (Intel Xeon).", "LAK Fermi sheets at 295 K, with their orbits in a magnetic field, in our DFT code, in which at least one calculation stopped for want of memory: 170 s on 16 vCPUs (Intel Xeon).", "LAK Fermi sheets at 295 K, with their orbits in a magnetic field, in our DFT code (12 atoms): 30 s on 16 vCPUs (AMD EPYC).", "HSE06 Fermi sheets at 295 K, with their orbits in a magnetic field, in our DFT code, in which at least one calculation stopped for want of memory: 87 s on 16 vCPUs (AMD EPYC).", "HSE06 Fermi sheets at 295 K, with their orbits in a magnetic field, in our DFT code (12 atoms): 124 s on 16 vCPUs (Intel Xeon).", "r²SCAN with spin–orbit coupling Fermi sheets at 295 K, with their orbits in a magnetic field, in our DFT code, in which at least one calculation stopped for want of memory: 87 s on 16 vCPUs (AMD EPYC).", "r²SCAN with spin–orbit coupling Fermi sheets at 295 K, with their orbits in a magnetic field, in our DFT code (12 atoms): 67 s on 16 vCPUs (Intel Xeon).", "r²SCAN Fermi sheets at 295 K, for the sum over their triangles, in our DFT code (12 atoms): 61 s on 16 vCPUs (Intel Xeon).", "PBEsol Fermi sheets at 295 K, for the sum over their triangles, in our DFT code (12 atoms): 42 s on 16 vCPUs (Intel Xeon).", "LAK Fermi sheets at 295 K, for the sum over their triangles, in our DFT code (12 atoms): 148 s on 16 vCPUs (AMD EPYC).", "HSE06 Fermi sheets at 295 K, for the sum over their triangles, in our DFT code (12 atoms): 49 s on 16 vCPUs (AMD EPYC).", "r²SCAN with spin–orbit coupling Fermi sheets at 295 K, for the sum over their triangles, in our DFT code (12 atoms): 117 s on 16 vCPUs (Intel Xeon)."]}